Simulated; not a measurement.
{"formula": "SiO2", "space_group": "C2/m", "property": "electronic permittivity and Born charges", "method": {"name": "HSE06 perturbation theory, with the ions held, on the structure from r²SCAN", "program": "dft", "known_error": "In our tests of HSE06 on 19 crystals without moments, the electronic permittivity was typically 2% from the measured one, and at worst 35% too low."}, "notes": ["The indices and the reflectance, at normal incidence, hold well below the gap and above the vibrations, and the polarisability is by Clausius and Mossotti's relation. A single permittivity is a mean over directions, and the single index and the reflectance follow from the mean electronic permittivity. The principal indices are listed lowest first, and the birefringence is their spread.", "Tensors have x along a and y in the plane of a and b, and a Born tensor is that of the atom at its site's listed position, with a row for each direction of the field. An element's sites are numbered in the structure's order.", "The remaining notes are on the crystal's structure and ground state.", "The gap in r²SCAN is typically 20 to 30% too narrow, by our tests."], "caution": "Some of these results are doubtful; see the notes after them.", "values": {"electronic_permittivity": 1.99, "refractive_index": 1.41, "principal_refractive_indices": [1.406, 1.407, 1.42], "birefringence": 0.013, "reflectance_below_the_gap": 0.029, "electronic_polarisability_Å3_per_formula_unit": 2.93, "electronic_permittivity_tensor": [[1.98, 0, 0], [0, 1.98, 0], [0, 0, 2.02]], "born_charges_e": [{"site": "Si1", "mean": 3.3, "tensor": [[2.79, 0, 0.03], [0, 3.42, 0], [0.11, 0, 3.71]]}, {"site": "Si2", "mean": 3.25, "tensor": [[3.41, -0.14, 0.14], [-0.21, 2.93, -0.08], [-0.08, 0.25, 3.41]]}, {"site": "Si3", "mean": 3.33, "tensor": [[2.88, 0.32, -0.02], [0.31, 3.91, -0.43], [0.01, 0.25, 3.22]]}, {"site": "Si4", "mean": 3.47, "tensor": [[3.84, 0.11, 0.03], [0.35, 3.23, 0.07], [-0.04, -0.06, 3.34]]}, {"site": "Si5", "mean": 3.29, "tensor": [[3.1, 0.21, -0.27], [-0.02, 3.15, 0.07], [-0.05, 0.18, 3.61]]}, {"site": "Si6", "mean": 3.3, "tensor": [[3.37, 0.14, 0.19], [0.33, 3.1, -0.13], [0.15, 0, 3.42]]}, {"site": "O1", "mean": -1.61, "tensor": [[-1.79, 0, 0.72], [0, -1.31, 0], [0.87, 0, -1.73]]}, {"site": "O2", "mean": -1.68, "tensor": [[-1.06, 0, -0.03], [0, -0.96, 0], [0.13, 0, -3.02]]}, {"site": "O3", "mean": -1.73, "tensor": [[-3.18, 0, -0.28], [0, -1.01, 0], [-0.22, 0, -1.0]]}, {"site": "O4", "mean": -1.71, "tensor": [[-0.94, 0, 0], [0, -3.2, 0], [0, 0, -1.01]]}, {"site": "O5", "mean": -1.65, "tensor": [[-1.02, 0.14, -0.44], [0.25, -1.48, 0.68], [-0.57, 0.49, -2.46]]}, {"site": "O6", "mean": -1.62, "tensor": [[-1.66, 0.68, -0.26], [0.69, -1.91, 0.32], [-0.34, 0.46, -1.28]]}, {"site": "O7", "mean": -1.62, "tensor": [[-1.84, -0.87, -0.26], [-0.8, -1.8, -0.29], [-0.23, -0.26, -1.22]]}, {"site": "O8", "mean": -1.64, "tensor": [[-1.55, -0.76, 0.42], [-0.79, -1.94, 0.48], [0.42, 0.48, -1.43]]}, {"site": "O9", "mean": -1.63, "tensor": [[-2.57, 0.42, 0.38], [0.34, -1.13, -0.09], [0.41, -0.13, -1.2]]}, {"site": "O10", "mean": -1.7, "tensor": [[-1.15, 0.13, -0.2], [0.05, -1.98, 0.94], [-0.16, 1.03, -1.96]]}, {"site": "O11", "mean": -1.64, "tensor": [[-1.28, -0.33, -0.46], [-0.29, -1.29, -0.56], [-0.48, -0.7, -2.35]]}, {"site": "O12", "mean": -1.71, "tensor": [[-1.56, 0.24, 0.84], [0.2, -1.13, -0.48], [0.84, -0.53, -2.45]]}, {"site": "O13", "mean": -1.71, "tensor": [[-1.88, -0.99, -0.32], [-1.06, -2.12, -0.35], [-0.32, -0.37, -1.13]]}]}, "measured": ["Measured on SiO2 (amorphous): electronic permittivity 2.25.", "Measured on SiO2 (amorphous): electronic permittivity 2.15 (high-frequency dielectric constant).", "Measured on SiO2 (quartz, P3121): refractive index 1.553 (at 589.3 nm, 293 K).", "Measured on SiO2 (amorphous): refractive index 1.46 (glass).", "Measured on SiO2 (phase not stated): refractive index 1.55 (average index).", "Measured on SiO2 (quartz (amethyst), P3121): size of the birefringence 0.009 (single crystal).", "Measured on SiO2 (quartz, P3121): size of the birefringence 0.009 (amethyst quartz)."], "structure": {"cell": {"a": 9.624, "b": 30.754, "c": 7.356, "beta": 91.68}, "sites": [["Si", "4g", 0, 0.0808, 0], ["Si", "8j", 0.0089, 0.2294, 0.2857], ["Si", "8j", 0.1208, 0.0496, 0.3689], ["Si", "8j", 0.1602, 0.378, 0.5269], ["Si", "8j", 0.1898, 0.1525, 0.8323], ["Si", "8j", 0.1967, 0.3014, 0.8208], ["O", "4h", 0, 0.0666, 0.5], ["O", "4h", 0, 0.2384, 0.5], ["O", "4h", 0, 0.3921, 0.5], ["O", "4i", 0.1624, 0, 0.419], ["O", "8j", 0.0643, 0.0507, 0.1605], ["O", "8j", 0.0635, 0.1835, 0.7638], ["O", "8j", 0.0654, 0.2691, 0.8203], ["O", "8j", 0.1241, 0.1101, 0.9241], ["O", "8j", 0.1684, 0.2272, 0.2272], ["O", "8j", 0.174, 0.339, 0.6715], ["O", "8j", 0.2127, 0.3225, 0.0204], ["O", "8j", 0.2178, 0.3617, 0.3354], ["O", "8j", 0.2458, 0.4196, 0.6018]], "relaxed_in": "r²SCAN", "starting_structure": "a calculated one from the Materials Project"}, "ground_state": {"method": "r²SCAN", "program": "dft", "energy_above_hull_meV_per_atom": 15, "magnetic_order": "none"}, "notes_on_the_results": {"notes": ["The structure's stability wasn't tested in HSE06. In r²SCAN a vibration at Γ is imaginary, at 34i cm⁻¹.", "The remaining notes are on the crystal's structure and ground state.", "The crystal lies 15 meV per atom above another structure of this formula, a measured one (COD 9005017) in space group P3_221."]}, "run_times": {"this_property": ["HSE06 single point (66 atoms, 6 k-points): 66 s on 16 vCPUs (Intel Xeon).", "HSE06 DFPT permittivity and Born charges with their ground state (66 atoms, 6 k-points, further k-points of its own for the field's response): 1.9 min on 32 vCPUs (AMD EPYC).", "Together these used 78 vCPU-minutes."]}}